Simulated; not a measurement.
{"formula": "Mn2WSe4", "space_group": "P1", "property": "lattice thermal conductivity", "of": {"temperature_K": 300}, "method": {"name": "the phonons' Boltzmann equation with three-phonon, four-phonon and isotope scattering but none by electrons or spins, and wave-like tunnelling between branches, on forces from r²SCAN", "program": "The DFT code, phono3py 4.13 and FourPhonon 1.3, with our own scripts for the force constants", "known_error": "In our test on six metals, against the lattice's part in published calculations that have the electrons' scattering, three came within 15% and three were about 2 to 4 times too high, and four carbides and nitrides that we checked for their high values were 4 to 9 times too high."}, "notes": ["The crystal is taken as perfectly ordered, and any mixing of its elements on one kind of site, as in a solid solution, would usually lower the conductivity, and greatly if their masses differ widely.", "The conductivity is a mean over directions, for the perfect lattice as it is at 0 K, whether or not that survives to this temperature.", "The force constants were fitted to the forces in 130 randomly displaced supercells, without the long-range forces of Born charges, which need a gap.", "The forces are those of the antiferromagnetic state that was calculated, at 0 K. Heat that the spins carry is left out, and so is their scattering of phonons. That scattering would lower the lattice's part, above all where the spins are disordered.", "In r²SCAN the crystal has no gap, or one of under 0.1 eV. Heat that electrons carry, which is most of a good metal's, is left out, and so is their scattering of phonons. In our test, InAs, InSb and black phosphorus, whose calculated gaps are under 0.1 eV, came within 13% of their measured conductivities. Cu, TiC and θ-TaN came within 15% of the lattice's part in published calculations that have that scattering, but W was 4 times as high. Al was about 2 to 3.5 times as high as published even without it. TiN, HfN, TaC and NbC, which were checked for their high values, were 4 to 9 times as high as published lattice parts.", "The strongest bonds set the cubic forces' share, which says little of a loosely held atom.", "The carriers' medians are weighted by the heat that each mode carries, and that of the free path needn't be the product of the other two. These medians follow whichever modes still carry the heat, so more scattering can raise them.", "Branches are counted from the lowest at each wavevector.", "The phonons' mesh has 567 wavevectors, and a listed mode's share of the heat is that of all its equivalent wavevectors together. The modes nearest Γ also stand for the longer waves that the mesh misses, so their shares, and those of the lowest frequencies, depend on the mesh.", "Tunnelling between branches is in the conductivity, and is left out of the shares of the heat and of the medians.", "An element's sites are numbered in the order in which the structure lists them.", "The heat capacity and the diffusivity too are the vibrations' alone.", "The supercells' electrons are smeared by 0.2 eV, which weakens any anomaly that comes from the Fermi surface.", "Wavevectors q are in the reciprocal axes of the conventional cell.", "The values leave out spin–orbit coupling.", "The remaining notes are on the crystal's structure and ground state.", "Without a U, r²SCAN can turn an insulating sulfide or selenide with moments into a metal, as r²SCAN did GaV₄S₈ in our tests, though most such metals had no gap in HSE06 either.", "r²SCAN can give a metal moments that are too large, or that the real one lacks, and can choose the wrong order."], "caution": "The crystal's structure or ground state is in some doubt; see the notes after the results.", "values": {"conductivity_W_per_m_K": 2.9, "conductivity_by_axis_W_per_m_K": {"a": 3.3, "b": 2.9, "c": 2.5}, "isotopically_pure_conductivity_W_per_m_K": 2.9, "conductivity_in_100_nm_grains_W_per_m_K": 1.7, "conductivity_by_axis_within_one_100_nm_grain_W_per_m_K": {"a": 2.0, "b": 1.8, "c": 1.5}, "frequency_below_which_heat_is_carried_in_100_nm_grains_cm-1": {"50%": 37, "90%": 67}, "percent_of_heat_by_the_lowest_three_branches_in_100_nm_grains": 87, "lattice_thermal_diffusivity_mm2_per_s": 1.6, "isochoric_heat_capacity_MJ_per_m3_K": 1.78, "heat_carriers": {"median_free_path_nm": 57, "median_speed_km_per_s": 1.8, "median_lifetime_ps": 27, "percent_of_heat_capacity_that_carries_half_the_heat": 0.8}, "frequency_below_which_heat_is_carried_cm-1": {"50%": 29, "90%": 57}, "percent_of_heat_by_frequency_cm-1": {"0 to 10": 9, "10 to 20": 16, "20 to 30": 28, "30 to 40": 20, "40 to 50": 14, "50 to 60": 5, "60 to 70": 4, "70 to 80": 2, "over 80": 3}, "percent_of_heat_by_branch": {"1": 36, "2": 32, "3": 25, "4": 2, "5": 2, "6": 1, "7 to 42": 3}, "modes_that_carry_the_most_heat": [{"branch": 1, "at": "q = (1/9, 0, 0)", "equivalent_wavevectors": 2, "frequency_cm-1": 8, "speed_km_per_s": 1.5, "lifetime_ps": 380, "percent_of_heat": 2.5}, {"branch": 2, "at": "q = (0, 0, 1/7)", "equivalent_wavevectors": 2, "frequency_cm-1": 10, "speed_km_per_s": 1.5, "lifetime_ps": 270, "percent_of_heat": 2.2}, {"branch": 3, "at": "q = (1/9, 0, 0)", "equivalent_wavevectors": 2, "frequency_cm-1": 20, "speed_km_per_s": 3.5, "lifetime_ps": 49, "percent_of_heat": 1.7}, {"branch": 1, "at": "q = (0, 1/9, 0)", "equivalent_wavevectors": 2, "frequency_cm-1": 7, "speed_km_per_s": 1.5, "lifetime_ps": 250, "percent_of_heat": 1.6}, {"branch": 2, "at": "q = (0, 1/9, 0)", "equivalent_wavevectors": 2, "frequency_cm-1": 8, "speed_km_per_s": 1.5, "lifetime_ps": 260, "percent_of_heat": 1.6}, {"branch": 2, "at": "q = (1/9, 0, 0)", "equivalent_wavevectors": 2, "frequency_cm-1": 9, "speed_km_per_s": 1.6, "lifetime_ps": 220, "percent_of_heat": 1.5}, {"branch": 3, "at": "q = (0, 1/9, 0)", "equivalent_wavevectors": 2, "frequency_cm-1": 19, "speed_km_per_s": 3.4, "lifetime_ps": 46, "percent_of_heat": 1.4}, {"branch": 1, "at": "q = (0, 0, 1/7)", "equivalent_wavevectors": 2, "frequency_cm-1": 10, "speed_km_per_s": 1.4, "lifetime_ps": 190, "percent_of_heat": 1.4}], "heat_capacity_weighted_anharmonic_linewidth_percent_of_frequency": 1.6, "cubic_forces_at_classical_thermal_displacements_percent_of_harmonic": 19, "four_phonon_percent_of_heat_carrying_phonons_scattering": 3, "tunnelling_percent_of_conductivity": 3}, "structure": {"cell": {"a": 6.635, "b": 6.752, "c": 6.89, "alpha": 93.03, "beta": 92.02, "gamma": 94.26}, "sites": [["W", "1a", 0, 0, 0], ["W", "1a", 0.3007, 0.8087, 0.8709], ["Mn", "1a", 0.1019, 0.4368, 0.8191], ["Mn", "1a", 0.1435, 0.6932, 0.204], ["Mn", "1a", 0.7529, 0.6444, 0.9686], ["Mn", "1a", 0.9484, 0.7898, 0.6232], ["Se", "1a", 0.1716, 0.0956, 0.6804], ["Se", "1a", 0.2639, 0.6111, 0.5491], ["Se", "1a", 0.3337, 0.0119, 0.1944], ["Se", "1a", 0.4065, 0.5049, 0.0445], ["Se", "1a", 0.6727, 0.9599, 0.7915], ["Se", "1a", 0.7755, 0.4639, 0.6478], ["Se", "1a", 0.8236, 0.8523, 0.2816], ["Se", "1a", 0.9323, 0.3676, 0.1273]], "relaxed_in": "r²SCAN", "starting_structure": "a guess, made by putting other elements into a known structure and scaling its cell"}, "ground_state": {"method": "r²SCAN", "program": "dft", "energy_above_hull_meV_per_atom": 258, "magnetic_order": "antiferromagnetic"}, "notes_on_the_results": {"notes": ["The conductivity would be 3% higher without four-phonon scattering, and unchanged in the relaxation-time approximation.", "Our own correction for the longest sound waves, which phono3py's mesh samples poorly, gives 13% of the conductivity.", "The grains' walls are taken to scatter every phonon. The conductivity in grains includes 0.09 W/(m K) of tunnelling, which was calculated again with the walls' scattering added to the modes' widths. The values by axis within one grain include tunnelling.", "Tunnelling isn't calculated again for the mean values without four-phonon scattering and with one isotope of each element, but is held at 0.09 W/(m K).", "By the fitted force constants, the lowest optical mode at Γ is 75 cm⁻¹, with 67% of its kinetic energy on Se (16% on Se3 and 14% on Se6), 18% on Mn and 15% on W (11% on W1); and the lowest mode of the waves that double the cell, at q = (0, 0, 1/2), is 28 cm⁻¹, moving the atoms mostly along a, with 48% of its kinetic energy on Se, 35% on W (18% on W1 and 18% on W2) and 16% on Mn. Under 40 cm⁻¹ the fit can be off by tens of cm⁻¹, and can hide a weak instability. A mode can be low because its atoms are heavy, so these shares needn't show which atom is held most loosely.", "A separate calculation of its harmonic spectrum, by frozen waves, found no imaginary mode at its own wavevectors.", "The remaining notes are on the crystal's structure and ground state.", "Against the structure on which the magnetic orders were first compared, the lowest one's relaxation strains the crystal by up to 1.4% and shifts atoms by up to 0.10 Å."]}, "run_times": {"this_property": ["Drawing of randomly displaced supercells: 4 s on 4 vCPUs (AMD EPYC).", "r²SCAN single point, 146 runs (spin-polarised): from 1.9 min (84 atoms, 12 k-points) to 16 min (140 atoms, 12 k-points) on 16 vCPUs, summing to 13 h.", "phono3py and FourPhonon, phonon Boltzmann transport with three-phonon scattering and randomly sampled four-phonon processes, after a fit of force constants to given forces (14 atoms, 567 three-phonon q-points): 19 min on 32 vCPUs (AMD EPYC).", "Together these used 225 vCPU-hours."]}}